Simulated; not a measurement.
{"formula": "RbGeCl3", "space_group": "P2_1/m", "property": "refractive index and optical absorption", "method": {"name": "r²SCAN+rVV10 by independent particles, moved to HSE06's gap, without excitons, local fields, phonons or spin–orbit coupling", "program": "dft", "known_error": "In our tests on 54 crystals with direct gaps over 1.2 eV, it missed the refractive index measured below the gap by 3% on average, while Abbe numbers were about a quarter too high, and absorption near the edge was often only half the measured."}, "notes": ["The onsets rest on HSE06's gap, which is too narrow in such halides, and leave out excitons, which lower a real edge and so take back part of that error. In our tests on five, that gap lay from 1.5 eV under the measured edge of absorption to 0.3 above it.", "If this is a halide perovskite, its gap with the coupling is far too narrow: in our tests by 0.5 eV with germanium, and in static cubic cells by 1.1 to 2.1 with tin and 1.5 with lead.", "Coordinates of k are in the reciprocal axes of the conventional cell.", "The remaining notes are on the crystal's structure and ground state.", "The gap of a halide in r²SCAN+rVV10 is typically 25 to 35% too narrow, by our tests."], "values": {"refractive_index_at_long_wavelengths": 1.8, "electronic_permittivity": 3.25, "refractive_index_at_589_nm": 1.85, "refractive_index_at_589_nm_by_polarisation": {"along c": 1.8, "along b": 1.86, "perpendicular to the bc plane": 1.89}, "birefringence_at_long_wavelengths": 0.08, "birefringence_at_589_nm": 0.095, "abbe_number": 25, "onset_of_direct_absorption_at_1_per_μm_eV": 4.64, "onset_above_band_gap_eV": 0.02, "onset_of_direct_absorption_at_10_per_μm_eV": 4.82, "direct_absorption_at_589_nm_per_μm": 0, "efficiency_of_an_ideal_solar_cell_0.5_μm_thick_by_direct_absorption_percent": 0.0}, "structure": {"cell": {"a": 5.759, "b": 6.874, "c": 7.743, "beta": 105.28}, "sites": [["Rb", "2e", 0.177, 0.25, 0.2901], ["Ge", "2e", 0.4235, 0.25, 0.8811], ["Cl", "2e", 0.8239, 0.25, 0.8679], ["Cl", "4f", 0.3078, 0.0022, 0.6745]], "relaxed_in": "r²SCAN+rVV10", "starting_structure": "a measured one from the Crystallography Open Database"}, "ground_state": {"method": "r²SCAN+rVV10", "program": "dft", "energy_above_hull_meV_per_atom": 0, "magnetic_order": "none"}, "notes_on_the_results": {"notes": ["Every transition is moved up by 0.63 eV, which makes the least direct gap 4.63 eV, as in HSE06. That is also its band gap, to within 0.02 eV.", "The transition across r²SCAN+rVV10's least direct gap, at a point near k = (0.5, 0.23, −0.48), is weak: its Kane energy 2|p|²/m is 0.72 eV, as a mean over polarisations. The first transition at that point whose mean Kane energy is 1 eV or more lies 0.23 eV higher.", "Some polarisation reaches 1 per μm at 4.63 eV, and at 4.82 eV all of them do, a spread of 0.20 eV. The first polarisation lies perpendicular to the bc plane and the last nearly perpendicular to the ab plane, 81° apart.", "Up to 12 eV, the mean ε₂, smoothed, has peaks of 3.3 at 5.1 eV, 2.9 at 7.1 eV, 4.2 at 7.9 eV and 4.0 at 10.2 eV."]}, "run_times": {"this_property": ["HSE06 single point with band energies (10 atoms, 24 k-points, bands at 6 k-points): 21 s on 16 vCPUs (AMD EPYC).", "r²SCAN+rVV10 single point with independent-particle optics, 2 runs (10 atoms, 60 k-points): 25 s (1 k-point for the optics, 26 empty bands) and 7.2 min (53 empty bands) on 4 vCPUs (AMD EPYC).", "Together these used 36 vCPU-minutes."]}}